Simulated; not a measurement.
{"formula": "Mg2Ga3CrS8", "space_group": "R-3m", "property": "magnetic ground state among collinear orders", "method": {"name": "r²SCAN", "program": "dft", "known_error": "On insulators without a U in our tests, it told rightly whether a magnet has a net moment or is an antiferromagnet in 124 of 135, missed measured ordered moments by 0.4 μB on average, and gave an order to 9 of 22 that really have none. Its competing phases and elements may have used any of our builds. Put on one zero, their energies agreed within 0.13 meV per atom in nine of ten, but about one magnetic run in fifty ended in another state."}, "notes": ["The moments are spins alone, and a site's is that within a sphere whose radius is about 0.4 of its atom's shortest bond.", "A label such as S2 counts that element's sites, in the structure's order."], "caution": "Some of these results are doubtful; see the notes after them.", "structure": {"cell": {"a": 7.255, "c": 17.819}, "sites": [["Mg", "6c", 0, 0, 0.3744], ["Ga", "9d", 0.5, 0, 0.5], ["Cr", "3a", 0, 0, 0], ["S", "6c", 0, 0, 0.2387], ["S", "18h", 0.1506, 0.8494, 0.0856]], "relaxed_in": "r²SCAN", "starting_structure": "a calculated one from the Alexandria database"}, "values": {"magnetic_order": "antiferromagnetic", "kind_of_order_is_decided_in_this_method": true, "net_moment_μB_per_formula_unit": 0.0, "site_moments_μB": {"Cr": [2.75, -2.75], "S2": [0.03, -0.03]}, "list_of_orders": [{"order": "the ground state's order (spins opposed in half of the Cr–Cr pairs at 7.26 Å)", "energy_meV_per_magnetic_atom": -5.2}, {"order": "spins opposed in 2/3 of the Cr–Cr pairs at 7.26 Å", "energy_meV_per_magnetic_atom": -4.3}, {"order": "parallel spins", "energy_meV_per_magnetic_atom": 0}, {"order": "no moments", "energy_meV_per_magnetic_atom": 2611}]}, "ground_state": {"method": "r²SCAN", "program": "dft", "energy_above_hull_meV_per_atom": 93}, "notes_on_the_results": {"notes": ["By their coarse meshes of k-points, the list's energies can be several meV off.", "Spins are opposed in half of the Cr–Cr pairs at 7.26 Å and in all at 10.27 Å. The spins form alternating (001) layers, 5.9 Å apart. With its spins parallel, the net moment is 3.00 μB per formula unit, which counts the spin outside the spheres too.", "This is the lowest state found from five collinear starts. The list's distances and energies, per Cr, are from rougher runs with fewer k-points, on the structure relaxed from parallel spins. With the full k-points, and relaxed only where that promised a gain, this state lies 5.1 meV per Cr below parallel spins. Relaxing this order promised next to no gain, so its structure is the one to which the parallel start relaxed. In the list, the state at +2611 is a metal.", "Without a U, the gap in r²SCAN of a compound with moments on an open d shell can be several times too narrow."]}}